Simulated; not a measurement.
{"formula": "KMnF3", "space_group": "Pm-3m", "property": "relaxed structure and ground state", "method": {"name": "optB86b-vdW", "program": "VASP 6.6.1", "in_general": "The crystal is relaxed with density functional theory in VASP, a plane-wave PAW code, using optB86b-vdW, a nonlocal van der Waals functional, with spin. DFT starts from a learned potential's guess (PET-MAD or PET-OMat) where that lies near the starting structure, and from the starting structure too where the guess goes far. A few collinear magnetic orders are tried wherever a moment survives, and the relaxation keeps the starting symmetry unless such an order lowers it. All this is at 0 K, for perfectly ordered crystals, without zero-point energy, spin–orbit coupling or a Hubbard U. VASP gives the energies, forces and stresses, and our own optimiser moves the atoms and the cell, with the stress corrected for the finite cutoff.", "caveats": ["This functional's exchange is a GGA's, which makes a magnetic insulator's gap far too narrow, or closes it. In our test rev-vdW-DF2 gave NiCl₂ 1.0 eV, where HSE06 gave 4.2."]}, "notes": ["This functional's exchange is a GGA's, which makes a magnetic insulator's gap far too narrow, or closes it. In our test rev-vdW-DF2 gave NiCl₂ 1.0 eV, where HSE06 gave 4.2."], "values": {"volume_Å3_per_atom": 14.83, "density_g_per_cm3": 3.38, "formation_energy_eV_per_atom": -2.702, "band_gap_eV": 2.5, "least_direct_gap_eV": 2.66, "magnetic_order": "antiferromagnetic", "net_spin_moment_μB_per_formula_unit": 0.0, "largest_atomic_spin_moment_μB": 4.12}, "structure": {"cell": {"a": 4.201}, "sites": [["K", "1a", 0, 0, 0], ["Mn", "1b", 0.5, 0.5, 0.5], ["F", "3c", 0, 0.5, 0.5]], "relaxed_in": "optB86b-vdW", "starting_structure": "a measured one from the Crystallography Open Database", "before_relaxation": {"space_group": "Pm-3m", "cell": {"a": 4.189}, "sites": [["K", "1a", 0, 0, 0], ["Mn", "1b", 0.5, 0.5, 0.5], ["F", "3c", 0, 0.5, 0.5]]}}, "measured": ["Measured at 298 K: a = 4.189 Å (Ivanov et al., Acta Crystallographica B, 2004; COD 2102562). The relaxed volume is 0.9% larger."], "notes_on_the_results": {"notes": ["Relaxed KMnF₃: space group Pm-3m, 5 atoms in the primitive cell, 14.83 Å³ per atom, 3.38 g/cm³", "Neighbours: K has 12 F at 2.97 Å [KF₁₂ cuboctahedron]. Mn has 6 F at 2.10 Å [MnF₆ octahedron]. F has 2 Mn at 2.10 Å (180° apart) and 4 K at 2.97 Å. The shortest K–Mn distance is 3.64 Å.", "Formation energy: −2.702 eV per atom, from bcc K (space group Im-3m), antiferromagnetic γ-Mn (space group I4/mmm, not its usual form) and F₂ molecules.", "Magnetism: antiferromagnetic, with no net moment. Spins are opposed in all of the Mn–Mn pairs at 4.20 Å and in none at 5.94 Å. The spins form alternating (111) layers, 2.4 Å apart. The pairs that F bridges at over 140° are Mn–F–Mn at 4.20 Å (180°), all opposed. The moments within atomic spheres, whose radii are about 0.4 of each atom's shortest bond and so grow with it, are Mn ±4.12 μB.", "This is the lowest state found from four collinear starts. On the structure relaxed from parallel spins, rougher runs with fewer k-points give the states these energies in meV per Mn, by the share of Mn–Mn pairs that are opposed: this order (all at 4.20 Å), −84; 2/3 at 4.20 Å, −60; 1/3 at 4.20 Å, −29; parallel, 0. With the full k-points, and relaxed only where that promised a gain, this state lies 79 meV per Mn below parallel spins. This order promised next to none, so its structure is the one to which the parallel start relaxed.", "Band gap (optB86b-vdW): 2.50 eV, indirect. The least direct gap is 2.66 eV. That is in the zone of the magnetic cell, which is twice as large as the crystal's primitive cell and folds its bands."]}, "run_times": {"this_calculation": ["VASP, optB86b-vdW single point, 9 runs (spin-polarised): from 18 s (5 atoms, 54 k-points, light settings) to 69 s (10 atoms, 5×5×5 k-mesh) on 16 vCPUs, summing to 5.1 min.", "The learned potential PET-OMat, finite-difference Hessian to precondition DFT's relaxation (5 atoms): 9 s on 4 vCPUs (AMD EPYC).", "VASP, optB86b-vdW relaxation (5 atoms, 54 k-points, spin-polarised, 3 steps): 1.7 min on 16 vCPUs (Intel Xeon).", "VASP, optB86b-vdW single point with band energies (10 atoms, 5×5×5 k-mesh, bands at 45 k-points, spin-polarised): 99 s on 16 vCPUs (AMD EPYC).", "Together these used 2.3 vCPU-hours."]}}